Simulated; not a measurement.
{"formula": "Y2MgGeO6", "space_group": "R-3", "property": "orbital make-up of the electronic states", "method": {"name": "r²SCAN, with Löwdin's projections of the states", "program": "our DFT code", "known_error": "In our tests on 61 crystals, our DFT code and VASP agreed within 0.05 eV on a centre and 1 point on a share nine times in ten, but another choice of orbitals often changes a share by 10 to 60% of itself, and typically moves a centre by 0.1 eV, or by 0.3 for an early metal's d and 0.7 for a metal's p."}, "notes": ["Our DFT code projects the states on free atoms' orbitals, made orthogonal by Löwdin's method, and our own script averages over energy, so counts and shares are approximate.", "A shell's centre is the mean energy of the middle 80% of its filled states, over all its element's atoms, and its marks are the means around their 10% and 90% points. Its count includes its share of the bonds, so a formally empty shell has one too.", "What a shell has below the lowest energy that is counted, as in the 2s bands of N, O and F, is left out, so its count can be short.", "Energies are from the valence-band top, and states are counted down to −12 eV, or −17 for Ge 4s. A shell may have gaps between its marks, so its centre is a mean and needn't be a level. Weight in a distant band can pull a mark far out, and the centre too.", "The shares of the highest filled and the lowest empty state are means over any states that are degenerate with them. Those within 0.3 eV can differ, since a flatter band nearby can outweigh that state.", "The rest of the states lies in shells that aren't named, such as most elements' outer s, or in no orbital, as between the atoms. Most metals' empty p shells aren't projected on, so their neighbours' counts and shares take in part of that weight.", "The d shell of Y is wide enough to take in part of the neighbours' states, so its weight in the filled states can be too high.", "The remaining notes are on the crystal's structure and ground state.", "The gap in r²SCAN is typically 20 to 30% too narrow, by our tests."], "structure": {"cell": {"a": 5.422, "c": 12.884}, "sites": [["Y", "6c", 0, 0, 0.2582], ["Mg", "3a", 0, 0, 0], ["Ge", "3b", 0, 0, 0.5], ["O", "18f", 0.0208, 0.4204, 0.2502]], "relaxed_in": "r²SCAN", "starting_structure": "a calculated one from the Alexandria database"}, "values": {"filled_shells": {"Y 4d": {"electrons_per_atom": 1.2, "centre_eV": -2.38, "lower_mark_eV": -4.5, "upper_mark_eV": -0.7}, "Ge 4s": {"electrons_per_atom": 0.5, "centre_eV": -6.97, "lower_mark_eV": -7.4, "upper_mark_eV": -5.7}, "Ge 4p": {"electrons_per_atom": 0.9, "centre_eV": -4.2, "lower_mark_eV": -4.9, "upper_mark_eV": -2.7}, "O 2p": {"electrons_per_atom": 5.1, "centre_eV": -1.95, "lower_mark_eV": -4.6, "upper_mark_eV": -0.4}}, "shares_within_0.3_eV_of_the_valence_band_top_percent": {"O 2p": 95, "Y 4d": 2, "the rest": 2}, "shares_within_0.3_eV_of_the_conduction_band_bottom_percent": {"Y 4d": 73, "O 2p": 5, "Ge 4s": 3, "Ge 4p": 1, "the rest": 18}, "shares_of_the_highest_filled_state_percent": {"O 2p": 98, "the rest": 1}, "shares_of_the_lowest_empty_state_percent": {"Y 4d": 82, "Ge 4p": 2, "O 2p": 1, "the rest": 15}}, "ground_state": {"method": "r²SCAN", "program": "our DFT code", "energy_above_hull_meV_per_atom": 52, "magnetic_order": "none"}, "notes_on_the_results": {"notes": ["The remaining notes are on the crystal's structure and ground state.", "The crystal lies 52 meV per atom above another structure of this formula, one from our own calculations in space group P2_1/c."]}, "run_times": {"this_property": ["Our DFT code, r²SCAN single point with density of states (10 atoms, 6×6×6 k-mesh, 13×13×13 k-mesh for the density of states): 13 s on 16 vCPUs (AMD EPYC)."]}}